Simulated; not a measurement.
{"material": "amorphous Ta₄₃Hf₃₂Y₂₅ oxide", "family": "amorphous high-κ oxides", "design": {"base": "Ta", "second": "Hf", "second_percent": 32, "third": "Y", "third_percent": 25, "fourth": null, "fourth_percent": 0, "nitrogen": 0}, "nominal_atomic_percent": {"Hf": 10.36, "O": 67.64, "Ta": 13.92, "Y": 8.09}, "method": "The learned potential PET-MAD-S 1.6 cooled 6 melts of about 100 atoms (starting temperature 4300 to 4500 K) at 95 to 99 K/ps, with its pressure corrected to DFT's, to 45% of their starting temperature, and then to 300 K in a few ps. r²SCAN+rVV10 then relaxed each glass's atoms and volume at 0 K. Springs kept the hot anions from pairing. So fast a quench leaves more disorder than a real glass has, and the composition may really crystallise or unmix. VASP then calculated the cells in r²SCAN+rVV10 at one k-point, without spin. A cell counts as relaxed if no force is over 0.15 eV/Å. A learned potential proposes how the ions follow a strain or a field, and directions in which it slides are pinned. That can leave one cell's modulus a fifth too high. The moduli are Voigt's averages, an upper bound. Neighbours are counted within 1.32 times the cation's usual distance to its three nearest anions, and their means are over the cations. The mean bond length averages each kind of bond's median. The formation energy is from the elements' crystals and molecules, whose runs had their own cutoff and k-meshes, with no correction. The electrons' responses are plain r²SCAN's. The spectrum is of independent electrons on a finer mesh, with the empty bands raised by HSE06's shift. Tauc's line is fitted where α is 30,000 to 200,000 per cm, and no gap is given where it ends well below the cells' lowest transitions. The index is at 633 nm, from ε∞ in a finite field, with that spectrum's dispersion.", "check_against_measurements": {"summary": "Against measurements on dense films and bulk glasses of oxides and oxynitrides, this method's mean error, and its root-mean-square error in a change, were: density 1% low and 5% (45 cases); Young's modulus 18% low and 21% (29 cases); index 1% high and 3% (34 cases); dielectric constant κ 3% low and 37% (76 cases); Tauc gap 13% low and 23% (31 cases, and 1 with no value). Over amorphous materials of all sorts, they were 1% high and 2% for 50 bond lengths, and 1% high and 13% for 53 coordination numbers. No formation energy or thermal conductivity was compared.", "properties": {"density": {"bar": "met", "least_change_taken_as_resolved": "12%"}, "Young's modulus": {"bar": "missed, with an error in a change of 21% (23% among films), against a bar of 11% and 64% for predicting no change", "least_change_taken_as_resolved": "26%"}, "refractive index": {"bar": "missed, with an error in a change of 4.1% among films, against a bar of 3.5% and 19% for predicting no change", "least_change_taken_as_resolved": "7%"}, "dielectric constant κ": {"bar": "missed, with an error in a change of 37% (45% among films), against a bar of 15% and 90% for predicting no change", "least_change_taken_as_resolved": "57%"}, "Tauc gap": {"bar": "missed, with an error in a change of 23%, against a bar of 9% and 39% for predicting no change", "least_change_taken_as_resolved": "26%"}, "mean bond length": {"bar": "missed, with an error in a change of 2.7% among films, against a bar of 2% and 22% for predicting no change", "least_change_taken_as_resolved": "4%"}, "mean coordination number": {"bar": "missed, with an error in a change of 13% (15% among films), against a bar of 10% and 69% for predicting no change", "least_change_taken_as_resolved": "17%"}}}, "density_g_per_cm3": {"mean": 7.909, "standard_error": 0.086, "cells": 6}, "youngs_modulus_gpa": {"mean": 108.302, "standard_error": 4.678, "cells": 6}, "refractive_index": {"mean": 2.071, "standard_error": 0.011, "cells": 4}, "static_dielectric_constant": {"mean": 19.464, "standard_error": 0.663, "cells": 4}, "tauc_gap_ev": {"mean": 5.006, "standard_error": 0.041, "cells": 4}, "mean_coordination": {"mean": 6.186, "standard_error": 0.035, "cells": 6}, "mean_bond_length_angstrom": {"mean": 2.107, "standard_error": 0.005, "cells": 6}, "formation_energy_ev_per_atom": {"mean": -3.455, "standard_error": 0.005, "cells": 6}, "reuss_lower_bound_on_youngs_modulus_gpa": 82.653, "neighbours": {"Hf": {"O": {"number": 6.177, "median_distance_angstrom": 2.094}}, "O": {"Hf": {"number": 0.943, "median_distance_angstrom": 2.094}, "Ta": {"number": 1.187, "median_distance_angstrom": 1.974}, "Y": {"number": 0.825, "median_distance_angstrom": 2.313}}, "Ta": {"O": {"number": 5.738, "median_distance_angstrom": 1.974}}, "Y": {"O": {"number": 6.979, "median_distance_angstrom": 2.313}}}, "spectrum": {"note": "Near and below the gap it includes the defect states that so fast a quench leaves.", "photon_energy_ev": [4.0, 4.5, 5.0, 5.5, 6.0, 6.5, 7.0, 7.5, 8.0], "epsilon_2": [0.0, 0.0, 0.033, 0.46, 1.666, 3.296, 4.432, 4.944, 5.059]}, "notes_on_the_results": {"remarks": ["HSE06's highest filled and lowest empty levels at Γ, which may be a defect's, lie 4.83, 4.72, 5.21, 4.95 eV apart in the cells. It puts the six levels on each side of the gap 1.08 eV further apart, on average, than r²SCAN does.", "Tauc's line is fitted to the cells' mean r²SCAN spectrum of independent electrons, raised by that much, where α is 30,000 to 200,000 cm⁻¹. α first reaches 10,000 cm⁻¹ at 5.20 eV and 100,000 cm⁻¹ at 5.70 eV.", "The cells' own indices are 2.105, 2.060, 2.057, 2.063, and those cells' mean density is 7.784 g/cm³."]}, "run_times": ["melt and quench on the learned potential PET-MAD-S 1.6 (with VASP's single points, to correct its pressure), 6 runs (99 to 102 atoms): 6,989 to 10,117 s each on 4 vCPUs (AMD EPYC).", "r²SCAN+rVV10 relaxation in VASP, 6 runs (99 to 102 atoms): 464 to 1,218 s each on 16 vCPUs (AMD EPYC).", "r²SCAN response to a field in VASP, 4 runs (99 to 102 atoms): 981 to 2,486 s each on 16 vCPUs (AMD EPYC, Intel Xeon).", "r²SCAN+rVV10 force constants in VASP, 4 runs (99 to 102 atoms): 597 to 1,178 s each on 16 vCPUs (AMD EPYC, Intel Xeon).", "r²SCAN+rVV10 elastic constants in VASP, 6 runs (99 to 102 atoms): 809 to 1,599 s each on 16 vCPUs (AMD EPYC, Intel Xeon).", "HSE06 levels in VASP, 4 runs (99 to 102 atoms): 233 to 388 s each on 16 vCPUs (AMD EPYC, Intel Xeon).", "r²SCAN optical spectrum in VASP, 4 runs (99 to 102 atoms): 567 to 1,262 s each on 16 vCPUs (AMD EPYC, Intel Xeon)."]}